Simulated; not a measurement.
{"material": "amorphous InGaZnO₄", "defect": "Re in place of Ga", "method": "These results are calculated by density functional theory, in the hybrid HSE06 unless a key names another functional. The film is modelled by 6 periodic cells, with no surface, which were chosen from 8 for a low energy and a wide gap. First the learned potential PET-MAD-S 1.6 quenched them from the melt at about 60 K/ps, with springs to keep hot anions from pairing. r²SCAN then aged each by keeping whichever of over 100 local disturbances lowered it, and r²SCAN+rVV10 relaxed it to zero stress. Plain r²SCAN then relaxed its atoms once more. Each site is a random Ga atom of a cell. The film only relaxes about the defect, and isn't melted or annealed with it, so an impurity that was there during growth may be bonded otherwise. Our plane-wave PAW DFT code relaxed each charge at fixed volume and spin, first in r²SCAN (500 eV) from distorted starts and from the neighbouring charges' structures, and then in HSE06 (450 eV) from the best of those, at the k-point (¼, ¼, ¼), with Γ too for the band edges. Spin–orbit coupling and zero-point motion are left out. Charged cells have Kumagai and Oba's correction, and vertical levels that of Gake et al., both in our own code, with the film's dielectric constants from perturbation theory in r²SCAN, at Γ in one to three of its cells.", "known_error": "In our tests, mostly on vacancies, H and main-group guests in oxides and nitrides, a site's thermodynamic level in HSE06 moved by 0.05 eV in VASP at the same structures (root mean square), by 0.2 in a cell four times as large, and by 0.2 with 60% more starts, which moved a mean of six sites by 0.1. Most hardly moved, and a few by 1 eV or more. Those starts moved HSE06's vertical levels by 0.4 eV, and formation energies in both HSE06 and r²SCAN by 0.2, apart from two sites in Si₃N₄. Where we compared them, HSE06's gaps of such cells lay from about 1.5 eV under measured ones (SiO₂ and AlN) to about 1 over (Nb₂O₅), so whether a level near an edge is in a real film's gap isn't settled.", "check_against_measurements": "In HSE06, eleven vertical levels in amorphous oxides were 0.9 eV from measured absorption, photoemission and detrapping energies (root mean square), which misses our bar of 0.6, though an absorption also has the attraction that these leave out. The error in a change was 1.2 eV, against 2.1 for predicting none. HSE06's thermodynamic levels in two silicate glasses failed against redox potentials in melts: under 80% of pairs were in order, and changes were worse than predicting none. A melt compensates each charge and these cells don't, and the errors follow the defect's charge, by about 1 eV for each unit.", "definitions": "A level is the Fermi level at which two relaxed charges are equal in energy, whatever barrier lies between them. A vertical level keeps the atoms of its first charge, and has no attraction between electron and hole. Each method's edges are its own highest filled and lowest empty levels of the same cell with nothing added. They can be tail states, and they and the film's own traps can lie on the miscoordinated atoms that a fast quench leaves. U is the level at which a charge gains an electron less that at which it loses one. It is given only at sites where every carrier is on or beside the defect, and the spin on the Re changes in both steps with no bond between anions made or broken, so its mean needn't be the difference of the mean levels. A carrier counts as spread if under about half of it lies in a sphere of 15 atoms' volume. So small a cell can't hold a shallow, hydrogen-like state. A state with no unpaired electron is spin-restricted. Each method has its own state of each charge, which is the lowest that it found, except that one with a spread carrier has to be 0.7 eV lower to count, and one with a carrier trapped elsewhere 0.5 eV. Charges that weren't tried can be lower, as the film itself can trap further carriers. A bond is any contact within 0.45 Å of the covalent radii's sum that no third atom bridges at over 80°. Formation energies have the Fermi level at the method's own valence edge, and exchange atoms with hcp Re and α-Ga. They leave out what the glass itself gained, where undoing the defect shows a gain. If the Re held all the change, its formal valence would be the charge plus 3. An atom's spin or share is that in its Voronoi cell.", "charges_tried": ["+3", "+2", "+1", "0", "−1"], "charges_left_out_as_too_large_for_the_cell": ["+4"], "site": "4 of 6", "place_angstrom": [1.55, 4.39, 7.52], "bonds_of_the_Ga_that_was_there_in_r2scan": "O at 1.83, O at 1.83, O at 1.84, O at 1.90 Å", "the_host_cells_atoms_by_number_of_bonds_in_r2scan": {"Ga": {"4": 9, "5": 5, "6": 1}, "In": {"5": 5, "6": 10}, "O": {"3": 24, "4": 36}, "Zn": {"4": 11, "5": 4}}, "structure_before_relaxing_made_from_the_r2scan_host": {"lattice_angstrom": [[10.903, -0.011, -0.027], [-0.012, 10.698, -0.102], [-0.027, -0.1, 10.955]], "positions_angstrom": {"Ga1": [5.69, 5.49, 4.15], "Ga2": [9.83, 1.01, 4.79], "Ga3": [9.52, 4.23, 11.1], "Ga4": [4.11, -0.54, 3.29], "Ga5": [3.78, 9.61, 0.17], "Ga6": [2.34, 6.7, 9.95], "Ga7": [9.78, 8.36, 5.24], "Ga8": [8.16, 7.44, -0.08], "Ga9": [10.02, 4.22, 5.88], "Ga10": [1.46, 1.82, 6.13], "Ga11": [-0.01, 6.71, 0.47], "Ga12": [7.14, 2.9, 5.71], "Ga13": [5.01, 8.21, 5.47], "Ga14": [5.27, 1.11, 8.09], "In15": [8.59, 1.51, 8.51], "In16": [2.72, 9.09, 8.07], "In17": [6.26, 4.55, 12.26], "In18": [7.21, 10.22, 10.59], "In19": [3.75, 6.66, 1.92], "In20": [1.58, 0.93, 1.96], "In21": [7.14, 10.53, 5.3], "In22": [9.68, 1.56, 0.81], "In23": [7.26, 4.57, 8.95], "In24": [11.16, 9.44, 10.3], "In25": [0.88, 8.36, 2.6], "In26": [9.12, 5.59, 3.28], "In27": [4.13, 5.8, 7.1], "In28": [4.2, 4.17, -1.23], "In29": [3.87, 2.98, 3.33], "O30": [9.85, 7.59, 10.16], "O31": [3.21, 2.49, 10.66], "O32": [10.76, 5.06, 7.33], "O33": [8.02, 0.63, 1.49], "O34": [9.54, 3.87, 1.92], "O35": [7.96, 1.67, 4.49], "O36": [6.08, 3.6, 10.45], "O37": [9.01, 0.54, 6.68], "O38": [3.69, 0.23, 8.37], "O39": [5.23, 7.38, 3.78], "O40": [9.3, 10.7, 9.89], "O41": [10.69, 9.85, 1.39], "O42": [1.63, 2.57, 7.81], "O43": [3.7, 7.79, 6.78], "O44": [4.45, 4.93, 2.85], "O45": [3.91, 9.66, 4.97], "O46": [2.21, 10.51, 0.02], "O47": [7.72, 8.63, 1.25], "O48": [5.56, 3.63, 4.93], "O49": [2.52, 4.99, 6.0], "O50": [9.61, 8.48, 7.1], "O51": [2.04, 9.99, 3.12], "O52": [8.32, 4.37, 5.25], "O53": [5.74, 2.71, 2.07], "O54": [2.07, 6.73, 3.03], "O55": [0.3, 5.04, -0.19], "O56": [-0.04, 4.95, 4.36], "O57": [3.71, 8.11, 9.82], "O58": [3.05, 5.4, 11.16], "O59": [10.59, 1.43, 3.07], "O60": [8.25, 6.23, 7.98], "O61": [0.65, 8.06, 4.85], "O62": [8.11, 5.48, 10.88], "O63": [6.79, 0.59, 8.94], "O64": [1.24, 7.59, 8.7], "O65": [5.65, 6.68, 0.85], "O66": [0.68, 2.01, 0.3], "O67": [3.73, 1.06, 2.41], "O68": [1.96, 3.17, 2.44], "O69": [5.79, 6.15, 5.9], "O70": [6.55, 8.85, 6.33], "O71": [7.79, 3.18, 7.49], "O72": [5.41, 5.67, 8.77], "O73": [10.7, 2.55, 5.58], "O74": [2.7, 5.26, 8.66], "O75": [1.02, 10.36, 8.58], "O76": [4.71, 2.93, 8.02], "O77": [8.9, 2.84, 10.13], "O78": [7.13, 5.43, 2.98], "O79": [0.73, 0.15, 5.84], "O80": [7.06, 8.27, 9.62], "O81": [9.15, 9.87, 4.26], "O82": [2.93, 2.13, 5.09], "O83": [6.08, 10.27, 3.39], "O84": [8.66, 7.05, 4.75], "O85": [10.09, 7.01, 2.05], "O86": [5.94, 1.32, 6.31], "O87": [4.17, 8.82, 1.79], "O88": [1.47, 7.77, 0.44], "O89": [5.23, 10.69, 0.02], "Zn90": [7.69, 8.19, 7.76], "Zn91": [10.29, 6.86, 8.16], "Zn92": [1.55, 6.1, 4.72], "Zn93": [0.2, 3.35, 3.21], "Zn94": [1.78, 3.77, 0.58], "Zn95": [10.51, 10.23, 7.29], "Zn96": [5.43, 7.18, 9.97], "Zn97": [4.33, 2.7, 6.2], "Zn98": [8.96, 9.74, 2.29], "Zn99": [1.98, 9.57, 5.04], "Zn100": [7.74, 6.07, 6.13], "Zn101": [6.83, 1.35, 2.84], "Zn102": [2.18, 1.23, 9.48], "Zn103": [4.72, 1.74, 0.7], "Zn104": [6.16, 8.3, 2.34], "Re105": [1.55, 4.39, 7.52]}}, "gap_in_hse06_ev": 2.78, "gap_in_r2scan_ev": 1.63, "levels": [{"charges": "+3/+2", "above_valence_edge_in_hse06_ev": 2.06, "below_conduction_edge_in_hse06_ev": 0.73, "above_valence_edge_in_r2scan_ev": 1.42}, {"charges": "+2/+1", "above_valence_edge_in_hse06_ev": 3.63, "below_conduction_edge_in_hse06_ev": -0.85, "above_valence_edge_in_r2scan_ev": 2.52, "notes_on_hse06": ["Here it lies above the conduction edge, so charge +1 is at best metastable."]}, {"charges": "+1/0", "above_valence_edge_in_hse06_ev": 2.77, "below_conduction_edge_in_hse06_ev": 0.01, "above_valence_edge_in_r2scan_ev": 2.03, "notes_on_hse06": ["Here neither charge is the lowest anywhere in the gap."]}, {"charges": "0/−1", "above_valence_edge_in_hse06_ev": null, "below_conduction_edge_in_hse06_ev": null, "notes_on_hse06": ["Here there is no value, as a carrier is spread over the cell at charge −1."]}, {"charges": "+2/0", "above_valence_edge_in_hse06_ev": 3.2, "below_conduction_edge_in_hse06_ev": -0.42, "above_valence_edge_in_r2scan_ev": 2.27, "notes_on_hse06": ["Here it lies above the conduction edge, so charge 0 is at best metastable."]}], "vertical_levels": [{"from_charge": "+3", "to_charge": "+2", "above_valence_edge_in_hse06_ev": 2.91, "below_conduction_edge_in_hse06_ev": -0.12, "notes_on_hse06": ["Here it lies within the conduction band."]}, {"from_charge": "+2", "to_charge": "+3", "above_valence_edge_in_hse06_ev": 1.26, "below_conduction_edge_in_hse06_ev": 1.52}, {"from_charge": "+1", "to_charge": "+2", "above_valence_edge_in_hse06_ev": 1.39, "below_conduction_edge_in_hse06_ev": 1.39}, {"from_charge": "0", "to_charge": "+1", "above_valence_edge_in_hse06_ev": 1.82, "below_conduction_edge_in_hse06_ev": 0.96}], "u_by_charge_in_hse06_ev": {"+2": 1.58, "+1": -0.86}, "states_in_hse06": [{"charge": "+3", "unpaired_electrons": 1, "carriers": "on or beside the defect", "lowest_of_the_charges_tried_at_fermi_levels": "below 2.06 eV", "formation_energy_in_r2scan_ev": -2.47, "correction_included_in_hse06_ev": 1.36, "bonds_of_the_added_Re": "O at 1.71, O at 1.89, O at 1.92, O at 1.96, O at 1.98, O at 2.07 Å", "shortest_new_or_shortened_unbridged_contacts_between_the_films_cations": ["In16–Zn99 at 2.90 Å"], "atoms_with_most_spin": [{"atom": "Re105", "spin": 0.75}], "unpaired_electrons_tried_in_either_method": [1], "starts": {"HSE06": 1, "r²SCAN": 8}, "largest_force_ev_per_angstrom": 0.031, "relaxed_positions_of_atoms_that_moved_over_0.15_angstrom": {"Ga2": [9.43, 0.94, 4.9], "Ga3": [9.5, 4.11, 11.19], "Ga4": [4.14, -0.56, 3.14], "Ga6": [2.29, 6.9, 9.92], "Ga10": [1.35, 1.54, 5.39], "Ga12": [6.96, 2.9, 5.78], "Ga14": [5.65, -0.08, 7.68], "In16": [2.58, 9.26, 7.92], "In20": [1.75, 0.96, 2.02], "In21": [6.71, 10.44, 4.91], "In22": [9.75, 1.33, 0.52], "In27": [4.07, 5.7, 6.95], "In29": [4.01, 2.97, 3.45], "O32": [10.86, 5.19, 7.35], "O35": [7.76, 1.63, 4.5], "O36": [5.96, 3.63, 10.36], "O37": [9.46, 0.96, 6.73], "O38": [3.9, 0.18, 7.94], "O40": [9.36, 10.56, 9.82], "O41": [10.72, 10.0, 1.46], "O42": [1.24, 3.08, 8.84], "O43": [3.49, 7.79, 6.58], "O45": [4.2, 9.69, 4.84], "O49": [2.32, 5.06, 5.99], "O50": [9.6, 8.64, 7.12], "O52": [8.39, 4.22, 5.45], "O55": [0.27, 4.99, 0.03], "O57": [3.67, 8.23, 9.69], "O58": [3.02, 5.52, 11.06], "O59": [10.92, 1.57, 4.03], "O63": [7.08, 0.07, 8.73], "O64": [1.12, 7.89, 8.76], "O66": [0.69, 2.05, 0.55], "O70": [6.33, 9.09, 6.51], "O71": [7.38, 3.1, 7.63], "O72": [5.28, 5.65, 8.67], "O73": [11.51, 3.0, 6.3], "O74": [2.44, 5.56, 8.57], "O75": [1.08, 10.58, 8.79], "O76": [3.53, 3.52, 7.64], "O79": [1.3, -0.1, 6.23], "O81": [8.95, 9.86, 4.32], "O82": [3.06, 1.96, 5.04], "O83": [6.11, 10.26, 3.0], "O89": [5.29, 10.76, -0.17], "Zn94": [1.87, 3.89, 0.72], "Zn95": [10.67, 10.34, 7.37], "Zn97": [4.01, 1.86, 6.69], "Zn99": [2.22, 9.32, 5.04], "Zn101": [6.93, 1.44, 2.64], "Zn102": [1.9, 1.33, 9.92], "Zn104": [6.14, 8.2, 2.2], "Re105": [1.57, 4.19, 7.59]}}, {"charge": "+2", "unpaired_electrons": 0, "carriers": "on or beside the defect", "lowest_of_the_charges_tried_at_fermi_levels": "above 2.06 eV", "formation_energy_in_r2scan_ev": -1.05, "correction_included_in_hse06_ev": 0.59, "bonds_of_the_added_Re": "O at 1.71, O at 1.97, O at 1.97, O at 2.00, O at 2.02, O at 2.16 Å", "shortest_new_or_shortened_unbridged_contacts_between_the_films_cations": ["In16–Zn99 at 2.94 Å"], "other_minima": [{"uncorrected_energy_over_this_in_hse06_ev": 0.3, "unpaired_electrons": 2}, {"uncorrected_energy_over_this_in_hse06_ev": 0.89, "unpaired_electrons": 2}, {"uncorrected_energy_over_this_in_hse06_ev": 1.21, "unpaired_electrons": 0}], "unpaired_electrons_tried_in_either_method": [0, 2], "starts": {"HSE06": 4, "r²SCAN": 19}, "largest_force_ev_per_angstrom": 0.018, "relaxed_positions_of_atoms_that_moved_over_0.15_angstrom": {"Ga2": [9.48, 0.94, 4.88], "Ga3": [9.51, 4.1, 11.19], "Ga6": [2.3, 6.84, 9.92], "Ga10": [1.35, 1.6, 5.41], "Ga12": [6.98, 2.89, 5.76], "Ga13": [4.96, 8.06, 5.45], "Ga14": [5.66, -0.08, 7.66], "In16": [2.62, 9.21, 7.96], "In20": [1.76, 0.97, 2.02], "In21": [6.79, 10.43, 4.92], "In22": [9.76, 1.31, 0.52], "In27": [4.08, 5.67, 7.0], "In28": [4.08, 4.24, -1.31], "In29": [4.02, 2.96, 3.46], "O35": [7.8, 1.63, 4.49], "O36": [5.95, 3.61, 10.36], "O37": [9.41, 0.88, 6.72], "O38": [3.91, 0.15, 7.93], "O40": [9.37, 10.56, 9.81], "O42": [1.26, 3.06, 8.86], "O43": [3.53, 7.78, 6.64], "O45": [4.17, 9.66, 4.85], "O49": [2.32, 5.1, 6.02], "O52": [8.36, 4.24, 5.39], "O55": [0.28, 4.99, 0.04], "O57": [3.68, 8.23, 9.72], "O59": [10.94, 1.57, 3.99], "O63": [7.05, 0.14, 8.76], "O64": [1.13, 7.86, 8.77], "O66": [0.69, 2.05, 0.57], "O70": [6.35, 9.08, 6.51], "O71": [7.43, 3.1, 7.6], "O73": [11.43, 2.98, 6.29], "O74": [2.59, 5.53, 8.63], "O75": [1.1, 10.55, 8.78], "O76": [3.63, 3.51, 7.63], "O79": [1.25, -0.06, 6.2], "O81": [8.97, 9.85, 4.31], "O82": [3.07, 1.95, 5.04], "O83": [6.12, 10.25, 3.03], "O89": [5.3, 10.75, -0.13], "Zn94": [1.9, 3.91, 0.72], "Zn95": [10.68, 10.32, 7.37], "Zn97": [4.02, 1.88, 6.69], "Zn99": [2.2, 9.37, 5.05], "Zn101": [6.94, 1.42, 2.65], "Zn102": [1.89, 1.36, 9.9], "Zn104": [6.15, 8.19, 2.2], "Re105": [1.57, 4.16, 7.59]}}, {"charge": "+1", "unpaired_electrons": 3, "carriers": "on or beside the defect", "formation_energy_in_r2scan_ev": 1.47, "correction_included_in_hse06_ev": 0.24, "bonds_of_the_added_Re": "O at 1.90, O at 1.93, O at 1.95, O at 2.01, O at 2.06 Å", "atoms_with_most_spin": [{"atom": "Re105", "spin": 2.15}, {"atom": "O42", "spin": 0.15, "from_the_added_atom_angstrom": 1.9, "bonds": "Ga at 1.88, Re at 1.90, Zn at 2.27 Å"}, {"atom": "O74", "spin": 0.14, "from_the_added_atom_angstrom": 1.9, "bonds": "Ga at 1.87, Re at 1.95, In at 2.22, In at 2.33 Å"}, {"atom": "O49", "spin": 0.14, "from_the_added_atom_angstrom": 1.9, "bonds": "Zn at 1.93, Re at 1.93, In at 2.15 Å"}], "other_minima": [{"uncorrected_energy_over_this_in_hse06_ev": -0.47, "unpaired_electrons": 1, "carriers": "some spread over the cell"}, {"uncorrected_energy_over_this_in_hse06_ev": 0.03, "unpaired_electrons": 1}], "unpaired_electrons_tried_in_either_method": [1, 3], "starts": {"HSE06": 3, "r²SCAN": 16}, "largest_force_ev_per_angstrom": 0.038, "relaxed_positions_of_atoms_that_moved_over_0.15_angstrom": {"Ga9": [10.17, 4.24, 5.87], "Ga14": [5.53, -0.02, 7.67], "In21": [7.21, 10.53, 5.15], "In22": [9.74, 1.36, 0.74], "O32": [10.88, 4.96, 7.39], "O38": [3.82, 0.0, 8.11], "O42": [1.3, 2.38, 7.79], "O49": [2.45, 5.21, 6.05], "O52": [8.42, 4.36, 5.37], "O63": [6.9, 0.21, 8.81], "O64": [1.12, 7.73, 8.81], "O70": [6.34, 9.13, 6.52], "O71": [7.58, 3.11, 7.58], "O73": [10.78, 2.58, 5.35], "O74": [2.67, 5.59, 8.63], "O76": [3.8, 3.62, 7.68], "Zn97": [4.46, 2.43, 6.32], "Zn102": [1.92, 1.25, 9.66], "Re105": [1.82, 4.19, 7.57]}}, {"charge": "0", "unpaired_electrons": 0, "carriers": "on or beside the defect", "formation_energy_in_r2scan_ev": 3.5, "bonds_of_the_added_Re": "O at 1.71, O at 2.04, O at 2.06, O at 2.06, O at 2.11, Ga at 2.50 Å", "other_minima": [{"uncorrected_energy_over_this_in_hse06_ev": 0.61, "unpaired_electrons": 4, "carriers": "some away from the defect"}], "unpaired_electrons_tried_in_either_method": [0, 2, 4], "starts": {"HSE06": 3, "r²SCAN": 17}, "largest_force_ev_per_angstrom": 0.023, "relaxed_positions_of_atoms_that_moved_over_0.15_angstrom": {"Ga3": [9.49, 4.08, 11.18], "Ga9": [10.24, 4.32, 5.85], "Ga10": [1.49, 2.16, 5.88], "Ga14": [5.55, -0.03, 7.67], "In21": [7.21, 10.54, 5.15], "In22": [9.76, 1.3, 0.76], "In24": [11.15, 9.29, 10.22], "O38": [3.85, -0.04, 8.15], "O42": [0.97, 2.69, 8.58], "O48": [5.64, 3.64, 5.05], "O52": [8.44, 4.41, 5.4], "O56": [-0.03, 5.16, 4.34], "O59": [10.56, 1.33, 2.9], "O63": [6.95, 0.16, 8.79], "O64": [1.12, 7.74, 8.83], "O70": [6.34, 9.12, 6.52], "O71": [7.61, 3.11, 7.59], "O73": [10.68, 2.67, 5.11], "O74": [2.61, 5.48, 8.62], "O76": [3.68, 3.45, 7.68], "O77": [8.88, 2.67, 10.24], "O79": [0.72, 0.39, 5.75], "O82": [3.08, 1.98, 4.94], "Zn95": [10.59, 10.38, 7.23], "Zn97": [4.44, 2.42, 6.24], "Zn99": [1.97, 9.78, 5.01], "Zn102": [1.93, 1.19, 9.78], "Re105": [1.67, 3.93, 7.64]}}, {"charge": "−1", "unpaired_electrons": 3, "carriers": "some spread over the cell", "bonds_of_the_added_Re": "O at 1.80, O at 2.00, O at 2.03, O at 2.08, O at 2.09, Ga at 2.54 Å", "atoms_with_most_spin": [{"atom": "Re105", "spin": 1.56}, {"atom": "O32", "spin": 0.13, "from_the_added_atom_angstrom": 2.0, "bonds": "Ga at 1.82, Re at 2.03, Zn at 2.07 Å"}, {"atom": "O42", "spin": 0.1, "from_the_added_atom_angstrom": 1.8, "bonds": "Re at 1.80, Zn at 2.03 Å"}], "other_minima": [{"uncorrected_energy_over_this_in_hse06_ev": 0.19, "unpaired_electrons": 3}], "unpaired_electrons_tried_in_either_method": [1, 3, 5], "starts": {"HSE06": 3, "r²SCAN": 15}, "largest_force_ev_per_angstrom": 0.027, "relaxed_positions_of_atoms_that_moved_over_0.15_angstrom": {"Ga3": [9.51, 4.08, 11.19], "Ga10": [1.5, 2.12, 5.91], "Ga14": [5.58, -0.04, 7.67], "In21": [7.22, 10.51, 5.15], "In22": [9.75, 1.3, 0.79], "In24": [11.16, 9.3, 10.23], "In27": [4.12, 5.66, 7.03], "O30": [9.77, 7.47, 10.22], "O32": [10.8, 4.93, 7.42], "O34": [9.52, 3.97, 2.04], "O38": [3.87, -0.05, 8.13], "O42": [0.94, 2.64, 8.56], "O56": [-0.06, 5.15, 4.38], "O63": [6.99, 0.17, 8.78], "O64": [1.11, 7.68, 8.82], "O70": [6.34, 9.1, 6.52], "O71": [7.61, 3.09, 7.59], "O73": [10.7, 2.68, 5.19], "O74": [2.61, 5.46, 8.62], "O76": [3.69, 3.42, 7.71], "O77": [8.86, 2.67, 10.27], "O79": [0.74, 0.38, 5.77], "O82": [3.08, 1.95, 4.96], "Zn95": [10.59, 10.35, 7.24], "Zn97": [4.42, 2.37, 6.28], "Zn99": [1.97, 9.76, 5.03], "Zn102": [1.86, 1.27, 9.75], "Re105": [1.68, 3.99, 7.63]}}]}